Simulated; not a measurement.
{"formula": "NiInPuO6", "space_group": "P-31c", "property": "effective masses", "method": {"name": "r²SCAN+U without spin–orbit coupling or phonons, as the bare bands' conductivity masses, averaged over each edge's carriers at 300 K", "program": "The DFT code and BoltzTraP2 26.3.1"}, "notes": ["A carrier's mass is the harmonic mean over directions.", "The distance to the next band is the least at one k-point, among the states within 0.1 eV of the edge.", "The moments are held in their order, which a real crystal may have lost at 300 K. Another order, even of nearly the same energy, can halve or double a heavy mass.", "These masses can depend strongly on the U, and with the same U two codes differed by a quarter in one of our tests. Real carriers in such a crystal may hop as small polarons, which are left out.", "In reality an actinide's 5f bands are much changed by spin–orbit coupling and by correlation, which are left out, so the figures for any edge that is made of them are only a rough guide.", "Coordinates of k are in the reciprocal axes of the conventional cell.", "The remaining notes are on the crystal's structure and ground state.", "A partly filled 5f shell has several states in r²SCAN, and a calculation can end in one that is up to 0.1 eV per atom above the lowest, with another gap and another ranking of the magnetic orders.", "r²SCAN puts the filled 5f levels of plutonium too high and the empty ones too low, so the real gap may be much wider than r²SCAN's, as it was by 1.5 to 2 eV in our tests of three dioxides.", "With spin–orbit coupling a gap in r²SCAN+U is usually too narrow, so it needn't be nearer the real one than the gap without.", "r²SCAN+U can choose the wrong magnetic order, or give one to a crystal that really has none."], "caution": "Some of these results are doubtful; see the notes after them.", "values": {"electron_mass_mₑ": 4.8, "electron_masses_by_direction_mₑ": {"in the ab plane": 3.8, "along c": 10}, "electron_density_of_states_mass_mₑ": 4.3, "effective_density_of_conduction_states_at_300_K_per_cm3": 2.3e+20, "conduction_bottom_at": "Γ", "distance_to_the_next_conduction_band_of_its_spin_eV": 0.07, "hole_mass_mₑ": 13, "hole_masses_by_direction_mₑ": {"in the ab plane": 10, "along c": 26}, "hole_density_of_states_mass_mₑ": 21, "effective_density_of_valence_states_at_300_K_per_cm3": 2.4e+21, "valence_top_at": "near k = (0.21, 0.17, 0.27)", "distance_to_the_next_valence_band_of_its_spin_eV": 0.0}, "structure": {"cell": {"a": 5.18, "c": 9.41}, "sites": [["Ni", "2c", "1/3", "2/3", 0.25], ["In", "2b", 0, 0, 0], ["Pu", "2d", "2/3", "1/3", 0.25], ["O", "12i", 0.007, 0.3477, 0.6324]], "relaxed_in": "r²SCAN+U (U = 2.4 eV on Ni)", "starting_structure": "a calculated one from the Alexandria database"}, "ground_state": {"method": "r²SCAN+U", "program": "dft", "energy_above_hull_meV_per_atom": 47, "magnetic_order": "antiferromagnetic"}, "notes_on_the_results": {"notes": ["HSE06 puts the conduction bottom at A, so the electrons' masses may differ from these.", "HSE06 puts the valence top at A, so the holes' masses may differ from these.", "The gap of these bands, 1.42 eV, is well under HSE06's, 2.49, so their edges may be other states than the real ones, or have other shapes.", "The remaining notes are on the crystal's structure and ground state.", "The ground state's moments on plutonium are the spins alone, without the orbital moments that spin–orbit coupling brings. The real moments on plutonium, and their order, may be quite different, or they may vanish."], "on_the_method": {"known_error": "We have no test on magnets or on bands as narrow as its electrons' and holes', whose masses depend strongly on the functional and the U, and whose real carriers often hop as small polarons."}}, "run_times": {"this_property": ["r²SCAN+U single point with band energies, 5 runs (18 atoms, 196 k-points, spin-polarised): from 23 s (bands at 40 k-points) to 1.7 min (bands at 320 k-points) on 16 vCPUs, summing to 5.3 min.", "BoltzTraP2, band interpolation and Boltzmann transport (18 atoms, 18 bands, 142 irreducible k-points): 7 s on 4 vCPUs (AMD EPYC).", "Together these used 85 vCPU-minutes."]}}